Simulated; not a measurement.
{"property": "capture of carriers at a defect's level", "host": "bixbyite In₂O₃", "formula": "In2O3", "space_group": "Ia-3", "defect": "F on a site of O next to N on a site of O", "symbol": "F_O–N_O", "level": "(+1/0)", "method": "Every value is calculated by DFT, and not measured, in our plane-wave PAW DFT code. Each is under its method's name: the screened hybrid HSE06; DD-r²SCAN, which is r²SCAN with a share of 1/ε∞ = 0.232 of unscreened exact exchange; the middle-range hybrid HISS; or plain r²SCAN, whose gap is too narrow. The cell has 160 sites, on r²SCAN's lattice, with one mean-value k-point and smooth cutoffs centred on 510 eV (HSE06 and HISS) and 570 eV (DD-r²SCAN and r²SCAN). Each charge's start came from a search of many sites, shapes and spins in r²SCAN and HSE06, on an earlier build. HSE06 relaxed those starts. To find two states that a downhill path joins, one charge's structure is then given the other charge and relaxed. Each method relaxed both states at those spins, and followed each along the line through the minima, with closed shells kept unpolarised. Lower electronic states were searched for at both minima's structures, and not at the other points. The points take a looser SCF tolerance than the default, which moved a test's energy by under 0.2 meV. Where the carrier leaves its orbital on the defect, the difference of the two curves is extended as a straight line. Levels have Kumagai and Oba's correction (Phys. Rev. B 89, 195205), and count from that method's own band edges. The ions beyond the cell are added, as a second vibration that a point charge displaces, to the relaxation energies, Huang–Rhys factors, light, barriers and cross-sections. Cross-sections follow Alkauskas, Yan and Van de Walle (Phys. Rev. B 90, 075202), on each method's anharmonic curves. All take HSE06's electron–phonon coupling with the bands within 26 meV of the edge, uncorrected for the cell's charge, and a point charge's Sommerfeld factor at HSE06's harmonic mean mass. That analysis is by our own code. There is no spin–orbit coupling, dispersion term, vibrational entropy or narrowing of the gap by vibrations.", "lab_check": {"result": "This kind missed most of the marks that were set before it was compared with measurements. Only its levels passed. The figures are HSE06's, mostly for Si, Ge and GaN, and no gate oxide or silicon nitride was checked.", "levels": "Passed in HSE06 and DD-r²SCAN, and missed in the other two. 55 of 57 were found, and missed by 0.13 eV on average (10% of the gap), and by up to 0.67. DD-r²SCAN's missed by 0.13, HISS's by 0.18 and r²SCAN's by 0.28. Differences within a host missed by 0.14 eV, which is 90% of their mean size, though those over 0.2 eV had the right sign in 93% of pairs. The only three in oxides (Ga₂O₃ and ZnO) were all about 0.4 eV too shallow (34 to 71% of their depth). HSE06's gaps of GaN and AlN are 8% too narrow, and the other hybrids' 5 to 16% too wide. Oxides' gaps may be further off.", "relaxation_energies": "Missed. 20 were too large by 0.17 eV on average (53% of the measured mean), as an offset and not a factor, and the other hybrids' were larger still. In GaN about 0.07 eV of that comes from how the measured ones are defined. Changes within a host were good to 28%, and those over 0.1 eV had the right sign in 96% of pairs. Ten phonon energies were 37% too low, largely as they leave out the ions beyond the cell.", "light": "Missed. All 16 energies were too low, by 0.45 eV on average (17%; DD-r²SCAN's missed by 12% and HISS's by 11%) and by up to 1.3 in ZnO, though changes over 0.2 eV within a host all had the right sign. Ten widths in GaN were within 11% on average, but their order was unreliable.", "cross_sections": "Missed badly. 30 of 44 got a value. The 16 that release under three times their relaxation energy were off by a median factor of 10, and by up to 10⁵. The other 14 were off by a median factor of about 6,000, and by up to 10¹⁰ or more, nearly all too low, as were all 7 at attractive centres.", "barriers": "Missed. The cross-sections' own had a value for only 11, which missed by 0.02 eV on average, or as much as their size. Of the 16 classical barriers on the curves, 8 were under 0.1 eV, and the rest were 0.12 to 2.3 eV. So a high barrier or a small cross-section here doesn't show that the real capture is slow."}, "known_error": "A random sample, of 69 levels of 25 defects, was repeated in HSE06 in a cell about twice as large, at one k-point. In gaps over 2 eV the levels moved by 0.3% of the gap on average, the relaxation energies by 1.5% of their mean and the barriers by 5% of theirs. In narrower gaps those were 1.3%, 7% and 27%, the last mostly in a few cases. Cross-sections typically moved under twofold, but at worst by over 10⁵ (in Ge). By the later, fuller set of those repeats, about one in nine distances between the minima, and one in seven Huang–Rhys factors, moved by 10% or more. Searching 26 crossings in all coordinates changed their barriers by about 20% of their mean, and lowered 5 by over 0.1 eV. In a small cell, VASP's HSE06 repeated 172 sums of the two relaxation energies to 0.3% of their mean in the wider gaps, and to 0.5% in the narrower. In one more it ended in another electronic state, and was 55% higher. A barrier that rests on an extended curve is rough. Searching 61 defects again, with three times the random moves, found a lower state at 7 of their 183 stable charges (4%).", "definitions": "Q is the mass-weighted distance along the straight line from the higher charge's minimum (x = 0) to the lower's (x = 1). A charge's relaxation energy is its energy at the other's structure above its own minimum. Its phonon energy is from the cell's curvature along Q about that minimum, and its Huang–Rhys factor counts the phonons in its relaxation. A barrier on the curves is the least classical energy at which the two states meet, with the carrier at its band's edge. Tunnelling or a crossing off the line can make a real activation energy far lower, and a repulsive centre's field adds to it. Marcus's is (released − λ)²/4λ, for the mean relaxation energy λ, where the two are within twofold. A capture is inverted if it releases more than the final charge's relaxation energy. Light's energies are vertical ones, between the level and that band's edge. They're given where they lie in the gap and both charges keep the carrier on the defect, and don't show that it glows. A width is at half height, for a Gaussian. It takes one vibration along the line for all those in the cell, and so is narrower than they would give wherever soft and stiff ones both take part. A cross-section is for direct capture by many phonons alone, into one final structure, and is the coefficient over √(3kT/m), with the density-of-states mass. It leaves out capture through excited or hydrogen-like states, other vibrations, Auger capture and light, so a real one can be far larger. The carrier is taken to be in its band, though many oxides trap holes by themselves. A host's atom between the sites, with an empty site beside it, has sometimes just swung aside by about 1 Å, with its bonds whole. A small v is a vacancy.", "notes_with_values_in_HSE06_unless_they_name_another_method": ["In this host HSE06 traps a hole with no defect, about 0.12 eV from its band's edge. So a defect binds one only by as much as its level is deeper than that.", "Some of these results are doubtful; see the notes after them."], "band_gap_eV": {"HSE06": 2.6, "DD-r²SCAN": 3.52, "HISS": 3.55, "r²SCAN": 1.67}, "level_above_valence_band_eV": {"HSE06": 1.56, "DD-r²SCAN": 2.18, "HISS": 2.19, "r²SCAN": 0.9}, "distance_between_the_minima_u½Å": {"HSE06": 2.74, "DD-r²SCAN": 2.84, "HISS": 3.0, "r²SCAN": 2.45}, "longest_move_of_an_atom_Å": {"HSE06": 0.23, "DD-r²SCAN": 0.25, "HISS": 0.27, "r²SCAN": 0.19}, "part_of_each_relaxation_energy_from_ions_beyond_the_cell_eV": 0.22, "states": [{"charge": 1, "net_spin_μB": 1, "structure_in_HSE06": "One F lies on a 4-fold site of O, with 4 In at 2.28 to 2.37 Å, 1 N at 2.72 Å and 4 O at 2.74 to 2.79 Å. One N lies on a 4-fold site of O, with 4 In at 2.12 to 2.55 Å and 1 F at 2.72 Å. Those two atoms are 2.72 Å apart.", "relaxation_energy_eV": {"HSE06": 0.94, "DD-r²SCAN": 1.05, "HISS": 1.16, "r²SCAN": 0.74}, "phonon_energy_meV": {"HSE06": 28, "DD-r²SCAN": 29, "HISS": 29, "r²SCAN": 28}, "Huang_Rhys_factor": {"HSE06": 29.0, "DD-r²SCAN": 32.0, "HISS": 36.0, "r²SCAN": 22.0}}, {"charge": 0, "net_spin_μB": 0, "structure_in_HSE06": "One F lies on a 4-fold site of O, with 4 In at 2.27 to 2.36 Å, 4 O at 2.73 to 2.77 Å and 1 N at 2.93 Å. One N lies on a 4-fold site of O, with 4 In at 2.08 to 2.18 Å. Those two atoms are 2.93 Å apart.", "relaxation_energy_eV": {"HSE06": 1.14, "DD-r²SCAN": 1.22, "HISS": 1.33, "r²SCAN": 0.93}, "phonon_energy_meV": {"HSE06": 36, "DD-r²SCAN": 37, "HISS": 38, "r²SCAN": 35}, "Huang_Rhys_factor": {"HSE06": 28.0, "DD-r²SCAN": 30.0, "HISS": 33.0, "r²SCAN": 23.0}}], "electron_capture": {"reaction": "F_O–N_O(+1) + e⁻ → F_O–N_O(0)", "centre": "attractive", "energy_released_eV": {"HSE06": 1.05, "DD-r²SCAN": 1.34, "HISS": 1.36, "r²SCAN": 0.77}, "barrier_on_the_curves_eV": {"HSE06": 0.0, "DD-r²SCAN": 0.0, "HISS": 0.0, "r²SCAN": 0.01}, "Marcus's_barrier_eV": {"HSE06": 0.0, "DD-r²SCAN": 0.01, "HISS": 0.0, "r²SCAN": 0.0}, "emitted_light_eV": {"DD-r²SCAN": 0.12}, "absorbed_light_that_frees_the_carrier_eV": {"HSE06": 1.99, "DD-r²SCAN": 2.39, "HISS": 2.52, "r²SCAN": 1.51}, "doubts_on_the_cross_section": "The coupling along the line is very weak, as it is where symmetry forbids it, so other vibrations, or a band just past the edge, may carry the capture. An attractive centre often captures much faster through its hydrogen-like states.", "direct_multiphonon_cross_section_at_300_K_cm²": {"HSE06": 5.1e-17, "DD-r²SCAN": 5.9e-17, "HISS": 6.5e-17, "r²SCAN": 3.4e-17}, "its_range_among_the_hybrids_in_decades": 0.1, "in_HSE06": {"coupling_eV_per_u½Å": 0.0009, "coupling_taken_at": "F_O–N_O(0)", "Sommerfeld_factor_at_300_K": 7.3, "coefficient_at_300_K_cm³_per_s": 1.3e-09, "cross_section_cm²": {"150 K": 1.2e-16, "450 K": 2.9e-17}, "its_activation_energy_near_300_K_eV": -0.03}}, "hole_capture": {"reaction": "F_O–N_O(0) + h⁺ → F_O–N_O(+1)", "centre": "neutral", "energy_released_eV": {"HSE06": 1.56, "DD-r²SCAN": 2.18, "HISS": 2.19, "r²SCAN": 0.9}, "barrier_rests_on_an_extended_curve_in": "HISS and r²SCAN", "barrier_on_the_curves_eV": {"r²SCAN": 0.01}, "Marcus's_barrier_eV": {"HSE06": 0.06, "DD-r²SCAN": 0.24, "HISS": 0.18, "r²SCAN": 0.0}, "emitted_light_eV": {"HSE06": 0.62, "DD-r²SCAN": 1.13, "HISS": 1.02, "r²SCAN": 0.16}, "its_width_at_0_K_eV": {"HSE06": 0.42, "DD-r²SCAN": 0.45, "HISS": 0.47}, "absorbed_light_that_frees_the_carrier_eV": {"DD-r²SCAN": 3.39, "HISS": 3.52}, "direct_multiphonon_cross_section_at_300_K_cm²": {"HSE06": 5.1e-17, "DD-r²SCAN": 4.8e-20, "HISS": 5.8e-19, "r²SCAN": 1.5e-15}, "its_range_among_the_hybrids_in_decades": 3.0, "in_HSE06": {"coupling_eV_per_u½Å": 0.0064, "coupling_taken_at": "F_O–N_O(+1)", "Sommerfeld_factor_at_300_K": 1.0, "coefficient_at_300_K_cm³_per_s": 2.7e-10, "cross_section_cm²": {"150 K": 3.7e-17, "450 K": 8.1e-17}, "its_activation_energy_near_300_K_eV": 0.02}}, "agreement_between_methods": {"the_level_lies": {"in the gap's upper half": "HSE06, DD-r²SCAN, HISS and r²SCAN"}, "the_lower_barrier_on_the_curves_is": {"the electron's": "HSE06, DD-r²SCAN and HISS", "neither, within 0.05 eV or both too high": "r²SCAN"}, "the_electron's_capture_is": {"not inverted": "HSE06 and r²SCAN", "inverted": "DD-r²SCAN and HISS"}, "the_hole's_capture_is": {"inverted": "HSE06, DD-r²SCAN, HISS and r²SCAN"}, "range_of_λ_among_the_hybrids_as_percent_of_its_mean": 18}, "atoms_in_HSE06": {"orbital_that_takes_the_carrier": "By Löwdin's projections at x = 0.5 and one k-point, which can make like atoms differ, it has 64% on N1 (mostly p), 6% on In7 (mostly p), 5% on O7 (mostly p) and 5% on O6 (mostly p), and 1% on the half of the atoms that is furthest from the defect.", "bonds_and_near_distances_that_change_most_Å_from_+1_to_0": ["In7–N1 2.547 → 2.179", "In7–O7 2.182 → 2.286", "In7–O8 2.166 → 2.243", "In8–O7 2.215 → 2.146", "O6–In10 2.207 → 2.138", "O6–In9 2.227 → 2.162"], "columns": "atom | place at x = 0, in Å from the defect's middle | move to x = 1, in Å | moments at x = 0 and 1, in μB | Bader charges likewise", "nearest_atoms": ["F1 | -0.90 -1.02 -0.01 | -0.01 -0.01 0.01 | 0.01 0.00 | -0.82 -0.83", "N1 | 0.90 1.02 0.01 | 0.11 0.17 -0.11 | 0.75 0.00 | -1.16 -1.55", "In1 | 0.08 0.12 -1.72 | 0.04 0.04 0.04 | 0.02 0.00 | 1.92 1.89", "In2 | 2.58 0.39 1.29 | -0.05 0.04 -0.07 | 0.01 0.00 | 1.93 1.90", "In3 | 0.04 2.61 1.27 | 0.01 -0.04 -0.05 | 0.02 0.00 | 1.94 1.91", "In4 | 0.05 -2.56 1.38 | 0.01 0.01 0.00 | 0.00 0.00 | 1.99 1.99", "In5 | -2.61 -0.23 1.38 | 0.01 0.00 0.00 | 0.00 0.00 | 1.98 1.98", "In6 | -2.21 -2.52 -1.29 | 0.00 0.01 0.00 | 0.00 0.00 | 1.98 1.98", "In7 | 2.29 2.69 -1.31 | -0.08 -0.10 0.06 | 0.04 0.00 | 1.94 1.90", "O1 | -1.33 -1.50 2.65 | 0.00 0.00 0.00 | 0.00 0.00 | -1.30 -1.31", "O2 | -3.61 -1.47 -0.12 | 0.00 0.00 0.00 | 0.00 0.00 | -1.31 -1.31", "O3 | -1.38 -1.11 -2.73 | 0.02 0.01 0.02 | 0.00 0.00 | -1.30 -1.30", "O4 | -1.38 -3.75 0.30 | 0.00 0.00 0.00 | 0.00 0.00 | -1.30 -1.31", "O5 | 1.37 1.63 2.73 | -0.01 0.00 0.01 | 0.01 0.00 | -1.31 -1.32", "O6 | 3.73 1.66 -0.17 | 0.12 0.01 0.00 | 0.04 0.00 | -1.30 -1.32", "O7 | 1.52 1.33 -2.82 | -0.04 -0.04 -0.15 | 0.04 0.00 | -1.30 -1.32", "O8 | 1.48 3.93 0.27 | -0.02 0.09 0.04 | 0.02 0.00 | -1.30 -1.32", "In8 | 0.04 2.65 -3.82 | -0.01 -0.01 -0.01 | 0.00 0.00 | 1.98 1.98", "In9 | 5.12 0.08 -0.92 | 0.01 0.01 0.01 | 0.00 0.00 | 1.97 1.97", "In10 | 5.10 2.62 1.27 | 0.02 -0.01 0.00 | 0.00 0.00 | 1.98 1.98"]}, "curves_in_HSE06": {"columns": "x | Q in u½Å | the cell's energy in eV above its own minimum, of F_O–N_O(+1) | of F_O–N_O(0). Brackets mark a point that the curve leaves out, as one charge's electrons are changing their state there or before it, and a dash one that wasn't obtained.", "points": ["-1.91 | -5.25 | 2.597 | –", "-1.40 | -3.85 | 1.399 | (3.697)", "-0.92 | -2.52 | 0.600 | (2.654)", "-0.44 | -1.21 | 0.139 | 1.704", "0.00 | 0.00 | 0.000 | 0.913", "0.25 | 0.69 | 0.045 | 0.545", "0.50 | 1.37 | 0.179 | 0.258", "0.75 | 2.06 | 0.404 | 0.069", "1.00 | 2.74 | 0.721 | 0.000", "1.36 | 3.74 | 1.357 | 0.175", "1.66 | 4.54 | (2.070) | 0.641", "1.93 | 5.30 | (2.996) | 1.448", "2.19 | 6.01 | – | 2.659"]}, "host_crystal": {"primitive_cell_Å": ["5.0785 5.0785 5.0785", "5.0785 -5.0785 -5.0785", "-5.0785 5.0785 -5.0785"], "supercell_matrix": [[-1, 1, 0], [-1, -1, -2], [-1, -2, -1]], "nearest_image_Å": 14.4, "means_over_directions_in_r²SCAN": {"optical_permittivity": 4.31, "static_permittivity": 10.5, "mean_longitudinal_optical_phonon_meV": 70}, "masses_of_one_band_and_valley_in_HSE06": {"electron": {"density_of_states": 0.22, "harmonic_mean": 0.22}, "hole": {"density_of_states": 5.0, "harmonic_mean": 4.4}}}, "notes_on_the_results": {"notes_with_values_in_HSE06_unless_they_name_another_method": ["This F_O–N_O(0) lies 0.20 eV above the lowest that was found at that charge, and so is metastable. The level between the two charges' lowest states is at 1.36 eV from the valence band's edge."]}, "run_times": ["HSE06 relaxation and search for lower electronic states in our DFT code, 4 runs (160 atoms): 23 to 50 s each on one H100.", "HSE06 in our DFT code: both charges' relaxations, the points of both curves, and the searches for lower electronic states (160 atoms): 223 s on one H100.", "HSE06 relaxation of the perfect supercell, and band edges in the primitive cell, in our DFT code (160 atoms): 18 s on one H200.", "HSE06 electron–phonon couplings with the band edges in our DFT code (160 atoms): 246 s on one H100.", "DD-r²SCAN in our DFT code: both charges' relaxations, the points of both curves, and the searches for lower electronic states (160 atoms): 351 s on one H100.", "DD-r²SCAN relaxation of the perfect supercell, and band edges in the primitive cell, in our DFT code (160 atoms): 16 s on one H100.", "HISS in our DFT code: both charges' relaxations, the points of both curves, and the searches for lower electronic states (160 atoms): 353 s on one H100.", "HISS relaxation of the perfect supercell, and band edges in the primitive cell, in our DFT code (160 atoms): 38 s on one H200.", "r²SCAN in our DFT code: both charges' relaxations, the points of both curves, and the searches for lower electronic states (160 atoms): 1,210 s on 32 vCPUs (Intel Xeon 6975P-C).", "r²SCAN relaxation of the perfect supercell, and band edges in the primitive cell, in our DFT code (160 atoms): 84 s on 32 vCPUs (Intel Xeon)."]}